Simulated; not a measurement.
{"formula": "Cs2Ca3(SO4)4", "space_group": "P2_1/c", "property": "band gap under pressure", "method": {"name": "r²SCAN, from cells of slightly less and more volume with the shape and atoms relaxed, at 0 K", "program": "dft", "known_error": "In our tests of r²SCAN on nine mostly stiff crystals without moments, the gap's dE/d ln V was on average 1.0 eV from the measured one and its dE/dP 7 meV per GPa, though a soft crystal's error per GPa can be many times that."}, "notes": ["The remaining notes are on the crystal's structure and ground state.", "The gap in r²SCAN is typically 20 to 30% too narrow, by our tests."], "caution": "Some of these results are doubtful; see the notes after them.", "values": {"gap_slope_with_pressure_meV_per_GPa": null, "gap_slope_with_log_volume_eV": null, "least_direct_gap_slope_with_log_volume_eV": null, "hydrostatic_bulk_modulus_GPa": 31.3}, "structure": {"cell": {"a": 9.939, "b": 9.372, "c": 9.903, "beta": 118.91}, "sites": [["Cs", "4e", 0.3377, 0.1671, 0.4394], ["Ca", "2a", 0, 0, 0], ["Ca", "4e", 0.2444, 0.6283, 0.2422], ["S", "4e", 0.0253, 0.6633, 0.8295], ["S", "4e", 0.393, 0.5603, 0.6467], ["O", "4e", 0.0086, 0.683, 0.3533], ["O", "4e", 0.0771, 0.6574, 0.7108], ["O", "4e", 0.124, 0.0906, 0.7301], ["O", "4e", 0.1408, 0.5968, 0.9736], ["O", "4e", 0.2661, 0.0447, 0.1006], ["O", "4e", 0.3783, 0.6725, 0.7436], ["O", "4e", 0.3867, 0.6253, 0.5079], ["O", "4e", 0.4579, 0.5116, 0.2592]], "relaxed_in": "r²SCAN", "starting_structure": "a measured one from the Crystallography Open Database"}, "ground_state": {"method": "r²SCAN", "program": "dft", "energy_above_hull_meV_per_atom": 12, "band_gap_eV": 6.11, "magnetic_order": "none"}, "notes_on_the_results": {"notes": ["With 2% less and more volume (steps of 0.02 in ln V), and the shape and atoms relaxed, the pressure changes by +0.58 and −0.67 GPa, which is a bulk modulus of 31.3 GPa. Each 1% of volume changes a by 0.63%, b by 0.26% and c by 0.34%, and the angles too.", "The r²SCAN gap changes by +20 meV when squeezed and by −37 meV when stretched. Those make no single slope. The squeezed side alone gives a dE/d ln V of −0.98 eV and the stretched side −1.84, and neither counts as a result.", "The least direct gap changes by +21 meV when squeezed and by −37 meV when stretched. Those make no single slope. The squeezed side alone gives a dE/d ln V of −1.03 eV and the stretched side −1.85, and neither counts as a result.", "Its elastic constants give a hydrostatic bulk modulus of 29.3 GPa instead, so the modulus and any slopes are rough."]}, "run_times": {"this_property": ["r²SCAN relaxation in a fixed cell, 9 runs (50 atoms, 60 k-points): from 48 s (5 steps) to 95 s (6 steps) on 16 vCPUs (Intel Xeon), summing to 12 min.", "r²SCAN single point with band energies, 3 runs (50 atoms, 16 k-points): from 20 s (bands at 42 k-points) to 52 s (bands at 67 k-points) on 16 vCPUs, summing to 1.9 min.", "Together these used 3.6 vCPU-hours."]}}